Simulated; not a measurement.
{"formula": "Ba3Ti3O8", "space_group": "P-1", "property": "orbital make-up of the electronic states", "method": {"name": "r²SCAN+U (U = 1.4 eV on Ti), with Löwdin's projections of the states", "program": "our DFT code", "known_error": "In our tests on eleven compounds of Cr to Ni, VASP's U, which acts on other orbitals than our DFT code's, gave the d states 1 to 9 points more of the valence edge, in one made the lowest empty state another band's, and moved the d states' centre up by up to 0.4 eV and the anion's p down by up to 0.6 in the five where those were compared, while another choice of orbitals often changes a share by 10 to 60% of itself."}, "notes": ["Our DFT code projects the states on free atoms' orbitals, made orthogonal by Löwdin's method, and our own script averages over energy, so counts and shares are approximate.", "A shell's centre is the mean energy of the middle 80% of its filled states, over all its element's atoms, and its marks are the means around their 10% and 90% points. Its count includes its share of the bonds, so a formally empty shell has one too.", "What a shell has below the lowest energy that is counted, as in the 2s bands of N, O and F, is left out, so its count can be short.", "Energies are from the valence-band top, and states are counted down to −12 eV, or −17 for Ba 5p. A shell may have gaps between its marks, so its centre is a mean and needn't be a level. Weight in a distant band can pull a mark far out, and the centre too.", "The U lowers the filled states of the shell that it acts on and raises the empty ones, so these figures depend on its size.", "The shares of the highest filled and the lowest empty state are means over any states that are degenerate with them. Those within 0.3 eV can differ, since a flatter band nearby can outweigh that state.", "The rest of the states lies in shells that aren't named, such as most elements' outer s, or in no orbital, as between the atoms. Most metals' empty p shells aren't projected on, so their neighbours' counts and shares take in part of that weight.", "The empty d shell of Ba is projected on for the shares, and not for the counts.", "The d shell of Ba is wide enough to take in part of the neighbours' states, so its weight in the filled states can be too high.", "These states are calculated without spin–orbit coupling, which would split Ba 5p.", "The remaining notes are on the crystal's structure and ground state.", "r²SCAN+U can choose the wrong magnetic order, or give one to a crystal that really has none.", "A U can give moments to a compound with one d electron that really has none, as it does the metal SrVO₃, and VO₂, whose ions really pair.", "With a U, an order of the d orbitals can distort a crystal far more than it really does."], "caution": "The crystal's structure or ground state is in some doubt; see the notes after the results.", "structure": {"cell": {"a": 5.642, "b": 5.744, "c": 6.998, "alpha": 87.88, "beta": 89.24, "gamma": 61.1}, "sites": [["Ba", "1a", 0, 0, 0], ["Ba", "2i", 0.3364, 0.3288, 0.6694], ["Ti", "1b", 0, 0, 0.5], ["Ti", "2i", 0.3194, 0.3631, 0.1847], ["O", "1c", 0, 0.5, 0], ["O", "1e", 0.5, 0.5, 0], ["O", "2i", 0.1682, 0.6586, 0.335], ["O", "2i", 0.1685, 0.161, 0.3252], ["O", "2i", 0.3476, 0.8353, 0.6795]], "relaxed_in": "r²SCAN+U (U = 1.4 eV on Ti)", "starting_structure": "a calculated one from the Materials Project"}, "values": {"filled_shells": {"Ba 5p": {"electrons_per_atom": 5.9, "centre_eV": -13.04, "lower_mark_eV": -13.4, "upper_mark_eV": -11.7}, "Ti 3d": {"electrons_per_atom": 2.1, "centre_eV": -4.67, "lower_mark_eV": -6.2, "upper_mark_eV": -0.5}, "O 2p": {"electrons_per_atom": 5.0, "centre_eV": -4.66, "lower_mark_eV": -6.1, "upper_mark_eV": -3.2}}, "shares_within_0.3_eV_of_the_valence_band_top_percent": {"Ba 5d": 31, "Ti 3d": 29, "O 2p": 18, "the rest": 22}, "shares_within_0.3_eV_of_the_conduction_band_bottom_percent": {"Ti 3d": 90, "Ba 5d": 4, "O 2p": 4, "the rest": 2}, "shares_of_the_highest_filled_state_percent": {"Ba 5d": 30, "Ti 3d": 27, "O 2p": 20, "the rest": 23}, "shares_of_the_lowest_empty_state_percent": {"Ti 3d": 93, "Ba 5d": 5, "O 2p": 2, "the rest": 1}}, "ground_state": {"method": "r²SCAN+U", "program": "our DFT code", "energy_above_hull_meV_per_atom": 23, "magnetic_order": "antiferromagnetic"}, "notes_on_the_results": {"notes": ["The highest energy at which Ba 5p holds most of the states is −12.64 eV, and the next band begins 5.75 eV above that.", "The remaining notes are on the crystal's structure and ground state.", "The crystal's relaxation began in space group C2/m with 14 atoms in the primitive cell, and didn't keep that symmetry.", "The lowest calculated mixture of competing phases rests on the fitted energy of Ti, with which that metal's compounds are usually off by 0.1 eV for each of its atoms, and seldom by over 0.3. Alloys and other metal-rich compounds of Ti are left out in r²SCAN+U, and one of them might lower the mixture.", "The electrons with a U may settle in several states, and this is the lowest that a search found in this cell."]}, "run_times": {"this_property": ["Our DFT code, r²SCAN+U single point with density of states, 2 runs (28 atoms, 96 k-points, 539-point k-mesh for the density of states, spin-polarised): 5.4 to 5.6 min each on 16 vCPUs (AMD EPYC).", "Of these, the runs added for the analysis of the shells (methods run: r²SCAN+U) used 86 vCPU-minutes.", "Of these, the runs added for the analysis of the band edges (methods run: r²SCAN+U) used 90 vCPU-minutes.", "A calculation may also rest on runs that weren't added for it."]}}